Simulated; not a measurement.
{"formula": "MgHfIrPt", "space_group": "I-4m2", "property": "optical response and colour of a metal", "method": {"name": "r²SCAN", "program": "dft", "known_error": "In our tests on 21 metals, its reflectance near 633 nm missed the measured one by 4 percentage points in the median, but by 19 to 28 in copper, TiN and AuAl₂, and in an earlier test by 38 in VN."}, "notes": ["The spectrum is that of independent particles, without local fields or spin–orbit coupling. The free electrons' damping isn't calculated, but taken as 0.1 eV. The transitions between bands are smeared by 0.1 eV, and their lifetimes, which would smooth peaks and dips, are left out.", "A reflectance is a flat surface's at normal incidence, and the colour is that of its mirror reflection in daylight. They and ε are means over polarisations. The film is free-standing and has that mean ε, and the sunlight is AM1.5G. The sphere is far smaller than the wavelength, and a value for a range is a mean over photon energy. The dip is the lowest clear local minimum from 390 to 750 nm, and its place is only rough.", "The lowest plasmon is taken as the first energy at which ε₁ rises through zero with an ε₂ under 2, or under 5 if that zero is sharp. The strongest peak of energy loss can lie far higher. Over 8 eV ε₁ often grazes zero, so the plasmon can be many eV wide, and another zero could have counted. Its energy hasn't been tested against measurement."], "caution": "Some of these results are doubtful; see the notes after them.", "values": {"unscreened_plasma_energy_of_free_electrons_eV": 5.22, "least_unscreened_plasma_energy_over_polarisations_eV": 2.15, "polarisation_of_plasmon_and_onset": "along c", "lowest_plasmon_eV": 14.69, "interband_onset_eV": null, "reflectance_percent": {"450 nm": 41, "550 nm": 53, "633 nm": 66, "650 nm": 67}, "permittivity_at_633_nm": {"ε1": -5.8, "ε2": 18}, "dip_in_reflectance": {"wavelength_nm": 400, "reflectance_percent": 40}, "interband_ε2": {"0.5 eV": 30, "0.75 eV": 37, "1 eV": 31, "1.25 eV": 29, "1.5 eV": 27, "2 eV": 17, "3 eV": 11, "5 eV": 9.6}, "plasmonic_quality_−ε1/ε2_at_633_nm": 0.32, "colour_CIELAB": {"L*": 79, "a*": 6, "b*": 14, "C*": 15}, "sunlight_absorbed_by_an_opaque_piece_percent": 37, "daylight_through_a_10_nm_film_percent": 31, "width_of_hyperbolic_range_eV": 0.0, "absorption_of_a_small_sphere_in_water_um2_per_um3": {"400 to 700 nm": 20, "700 to 1350 nm": 2.9}, "mean_interband_ε2_from_800_to_2500_nm": 31}, "structure": {"cell": {"a": 4.293, "c": 7.105}, "sites": [["Mg", "2a", 0, 0, 0], ["Hf", "2b", 0, 0, 0.5], ["Ir", "2c", 0, 0.5, 0.25], ["Pt", "2d", 0, 0.5, 0.75]], "relaxed_in": "r²SCAN", "starting_structure": "a calculated one from the Alexandria database"}, "ground_state": {"method": "r²SCAN", "program": "dft", "energy_above_hull_meV_per_atom": 23, "magnetic_order": "none"}, "notes_on_the_results": {"notes": ["The free electrons' plasma energy is 5.22 eV (2.2 across c and 8.5 along c). The plasmon is given for light polarised along c, where the crystal conducts best. That polarisation's ε₁ first rises through zero at 2.55 eV, but with an ε₂ of 5.6 that is too damped to count as a plasmon. The lowest zero that is sharp, or has little loss, is the plasmon at 14.69 eV.", "Up to 8 eV, the mean ε₂ of the transitions between bands has a local peak of 37 at 0.8 eV. For light polarised along c, the ε₂ of the transitions between bands is already over 1 at 0.3 eV, the lowest energy that is looked at, so no onset is given. A clear window, in which it stays under 1 just above the plasmon, is looked for only where the plasmon lies under 5 eV.", "At 633 nm, by axis, ε is −4.2 + 25i across c and −9.0 + 4.6i along c. Depending on the polarisation, it reflects 60% across c and 76% along c, a contrast of 16 points.", "Between 0.5 and 5 eV, a small sphere of it in water absorbs with its most prominent peak at 2.30 eV, where its cross-section for each volume is 27 μm² per μm³ and ε is −3.0 + 4.9i for the polarisation that absorbs most. By 5 eV that cross-section has risen further, to 44. The sphere's plasmon needs ε₁ near −3.5 and a small ε₂.", "From 0.3 eV, the lowest energy that is looked at, to 1.67 eV, ε₁ is negative for one polarisation and positive for another, and that is the widest of several such stretches. But to count as hyperbolic it has to be larger in size than ε₂ in both, and no such range is 0.05 eV wide. Within that stretch it comes nearest at 0.60 eV, where ε is 36 + 42i across c and −180 + 44i along c.", "Its free electrons move almost only along one direction. Such a metal often opens a gap by a Peierls distortion, which needs a larger cell or less symmetry than the relaxation allows."]}, "run_times": {"this_property": ["r²SCAN single point with independent-particle optics (4 atoms, 864 k-points, 73 bands, k·p interpolation between the k-points): 64 s on 4 vCPUs (AMD EPYC)."]}}